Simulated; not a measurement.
{"formula": "Cs3K3MnBr8", "space_group": "R-3m", "property": "refractive index and optical absorption", "method": {"name": "r²SCAN+U+rVV10 by independent particles, moved to HSE06's gap, without excitons, local fields, phonons or spin–orbit coupling", "program": "dft", "known_error": "We have no test on magnets, and in our tests on 54 other crystals with direct gaps over 1.2 eV, it missed the refractive index measured below the gap by 3% on average."}, "notes": ["In a magnet one shift for all transitions is crude, and those within an ion's own shell, which colour many such crystals, are missing.", "The onsets share the error of HSE06's gap. We have no test on such salts of divalent manganese, and in our tests on ten ionic halides without moments, to which it gave 4 to 6 eV, HSE06 was 1.1 to 2.6 eV narrower than the measured band gap.", "The remaining notes are on the crystal's structure and ground state.", "In our tests on five chlorides and bromides, the gap in r²SCAN with a U was up to 1.5 eV too narrow.", "r²SCAN+U+rVV10 can choose the wrong magnetic order, or give one to a crystal that really has none."], "caution": "The crystal's structure or ground state is in some doubt; see the notes after the results.", "values": {"refractive_index_at_long_wavelengths": 1.63, "electronic_permittivity": 2.65, "refractive_index_at_589_nm": 1.65, "refractive_index_at_589_nm_by_polarisation": {"across c": 1.65, "along c": 1.66}, "birefringence_at_long_wavelengths": 0.012, "birefringence_at_589_nm": 0.014, "abbe_number": 35, "onset_of_direct_absorption_at_1_per_μm_eV": 5.12, "onset_above_band_gap_eV": 0.65, "onset_of_direct_absorption_at_10_per_μm_eV": 5.91, "direct_absorption_at_589_nm_per_μm": 0, "efficiency_of_an_ideal_solar_cell_0.5_μm_thick_by_direct_absorption_percent": 0.0}, "structure": {"cell": {"a": 9.282, "c": 24.694}, "sites": [["Cs", "9d", 0.5, 0, 0.5], ["K", "9e", 0.5, 0, 0], ["Mn", "3a", 0, 0, 0], ["Br", "6c", 0, 0, 0.26], ["Br", "18h", 0.1411, 0.8589, 0.0632]], "relaxed_in": "r²SCAN+U+rVV10 (U = 1.7 eV on Mn)", "starting_structure": "a calculated one from the Alexandria database"}, "ground_state": {"method": "r²SCAN+U+rVV10", "program": "dft", "energy_above_hull_meV_per_atom": 61, "magnetic_order": "ferromagnetic", "kind_of_order_is_decided_in_this_method": false}, "notes_on_the_results": {"notes": ["Every transition is moved up by 0.70 eV, which makes the least direct gap 4.50 eV, as in HSE06. The band gap in HSE06 is 4.47 eV, and without phonons nothing is absorbed between the two.", "The transition across r²SCAN+U+rVV10's least direct gap, at Γ, is forbidden or nearly so: its Kane energy 2|p|²/m is under 0.01 eV. The first transition at that point whose mean Kane energy is 1 eV or more lies 0.59 eV higher.", "Direct absorption that is under 1 per μm, but can still matter in a thick piece, begins at the least direct gap of 4.50 eV.", "The polarisations' onsets lie close together: their spread, from where one reaches 1 per μm to where all do, is 0.02 eV.", "Up to 12 eV, the mean ε₂, smoothed by 0.1 eV, has peaks of 3.8 at 8.6 eV and 3.6 at 10.0 eV.", "The remaining notes are on the crystal's structure and ground state.", "The magnetic order is undecided, since the lowest states are too close to rank with confidence. The spins lie 9.3 Å or more apart and hardly couple, so they would be paramagnetic at all but the lowest temperatures.", "The gap depends on the order: in r²SCAN+U+rVV10 and on the same k-points, another state, with opposed spins and no net moment, has a gap that is 0.13 eV wider."]}, "run_times": {"this_property": ["HSE06 single point with band energies (15 atoms, 2×2×2 k-mesh, bands at 1 k-point, spin-polarised): 10 s on 16 vCPUs (AMD EPYC).", "r²SCAN+U+rVV10 single point with independent-particle optics (15 atoms, 4×4×4 k-mesh, 172 bands, k·p interpolation between the k-points, spin-polarised): 34 s on 16 vCPUs (AMD EPYC).", "r²SCAN+U+rVV10 single point with independent-particle optics (15 atoms, 4×4×4 k-mesh, 1 k-point for the optics, 52 empty bands, spin-polarised): 42 s on 16 vCPUs (Intel Xeon).", "Together these used 23 vCPU-minutes."]}}